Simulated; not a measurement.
{"formula": "CaLa4P5", "space_group": "Immm", "property": "plasma frequency and Fermi velocity", "method": {"name": "r²SCAN+rVV10", "program": "The DFT code and BoltzTraP2 26.3.1", "known_error": "In our tests on 28 metals, its plasma frequencies missed the measured ones by 13% in the median and were mostly too high, most of all in the magnets Fe and FeSn, at 1.7 and 2.6 times the measured."}, "notes": ["BoltzTraP2 interpolated the bands from 927 irreducible k-points. The sums over the Fermi surface are at 300 K, without spin–orbit coupling. The plasma frequency is Drude's, unscreened. All electrons are taken to have one mean free path λ, which isn't calculated. Correlations that make electrons heavier are left out."], "structure": {"cell": {"a": 4.266, "b": 6.005, "c": 21.256}, "sites": [["Ca", "2a", 0, 0, 0], ["La", "4i", 0, 0, 0.1982], ["La", "4i", 0, 0, 0.4024], ["P", "2d", 0.5, 0, 0.5], ["P", "4j", 0.5, 0, 0.1014], ["P", "4j", 0.5, 0, 0.3008]], "relaxed_in": "r²SCAN+rVV10", "starting_structure": "a calculated one from the Alexandria database"}, "values": {"plasma_frequency_eV": 2.29, "rms_fermi_velocity_1e5_m_per_s": 2.75, "resistivity_times_mean_free_path_1e-16_ohm_m2": 28.4, "lowest_plasma_frequency_eV": 1.75, "highest_plasma_frequency_eV": 2.74, "resistivity_times_mean_free_path_along_best_axis_1e-16_ohm_m2": 20.3, "resistivity_times_mean_free_path_along_worst_axis_1e-16_ohm_m2": 42.4}, "ground_state": {"method": "r²SCAN+rVV10", "program": "dft", "energy_above_hull_meV_per_atom": 84, "magnetic_order": "none"}, "notes_on_the_results": {"notes": ["The plasma frequency is 2.74 eV along b, 2.27 along a and 1.75 along c, with a root mean square of 2.29. On their own k-mesh, these sums have 0.72 states per eV and atom at the Fermi level.", "The resistivity times λ is 20.3 × 10⁻¹⁶ Ω m² along b, 30.3 along a and 42.4 along c, with a harmonic mean of 28.4."]}, "run_times": {"this_property": ["r²SCAN+rVV10 single point with band energies, 7 runs (10 atoms, 160 k-points): from 11 s (bands at 65 k-points) to 39 s (bands at 927 k-points) on 16 vCPUs (AMD EPYC), summing to 2.4 min.", "BoltzTraP2, band interpolation and Boltzmann transport, 4 runs (10 atoms, 6 bands): from 3 s (65 irreducible k-points) to 6 s (927 irreducible k-points) on 4 vCPUs (AMD EPYC), summing to 16 s.", "Together these used 39 vCPU-minutes."]}}